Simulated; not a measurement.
{"formula": "K2CuMnCl6", "space_group": "I4/mmm", "property": "refractive index and optical absorption", "method": {"name": "r²SCAN+U by independent particles, moved to HSE06's gap, without excitons, local fields, phonons or spin–orbit coupling", "program": "dft", "known_error": "We have no test on magnets, and in our tests on 54 other crystals with direct gaps over 1.2 eV, it missed the refractive index measured below the gap by 3% on average."}, "notes": ["HSE06 can hold up moments and open a false gap in a compound that is really a metal, as many with one d electron or a mixed valence are.", "The onsets share the error of HSE06's gap. In our tests on 44 magnetic insulators of 3d metals, HSE06 missed the measured gap, mostly an edge of absorption, by 0.7 eV on average, and was usually too wide.", "Coordinates of k are in the reciprocal axes of the conventional cell.", "The remaining notes are on the crystal's structure and ground state.", "r²SCAN binds monovalent Cu in halides too weakly against divalent Cu and the metal, by 0.3 to 0.5 eV for each Cu atom in our tests against measurement. So it makes the real CuCl, CuBr and CuI unstable, and halides with less Cu too stable.", "r²SCAN+U can choose the wrong magnetic order, or give one to a crystal that really has none."], "caution": "Some of these results are doubtful; see the notes after them.", "structure": {"cell": {"a": 6.848, "c": 10.297}, "sites": [["K", "4d", 0, 0.5, 0.25], ["Cu", "2a", 0, 0, 0], ["Mn", "2b", 0, 0, 0.5], ["Cl", "4e", 0, 0, 0.2664], ["Cl", "8h", 0.2392, 0.2392, 0]], "relaxed_in": "r²SCAN+U (U = 1.7 eV on Mn)", "starting_structure": "a calculated one from the Alexandria database"}, "values": {"refractive_index_at_long_wavelengths": 2.21, "electronic_permittivity": 4.9, "refractive_index_at_589_nm": 2.83, "refractive_index_at_589_nm_by_polarisation": {"across c": 3.0, "along c": 2.63}, "birefringence_at_long_wavelengths": 0.409, "birefringence_at_589_nm": 0.374, "abbe_number": null, "onset_of_direct_absorption_at_1_per_μm_eV": 1.62, "onset_above_band_gap_eV": 0.28, "onset_of_direct_absorption_at_10_per_μm_eV": 1.68, "direct_absorption_at_589_nm_per_μm": 30, "efficiency_of_an_ideal_solar_cell_0.5_μm_thick_by_direct_absorption_percent": 23.7}, "ground_state": {"method": "r²SCAN+U", "program": "dft", "energy_above_hull_meV_per_atom": 20, "magnetic_order": "ferrimagnetic"}, "notes_on_the_results": {"notes": ["Every transition is moved up by 1.23 eV, which makes the least direct gap 1.62 eV, as in HSE06. The band gap in HSE06 is 1.34 eV, and without phonons nothing is absorbed between the two.", "The transition across r²SCAN+U's least direct gap, at a point near k = (0.43, 0, 0.01), is weak: its Kane energy 2|p|²/m is 0.78 eV, as a mean over polarisations (1.2 across c and 0.00 along c). The first transition at that point whose mean Kane energy is 1 eV or more lies 1.02 eV higher. But absorption is strong just above that gap, so the transition across the least direct gap doesn't describe the edge.", "Some polarisation reaches 1 per μm at 1.62 eV, and at 1.82 eV all of them do, a spread of 0.20 eV. By axis, it is first reached at 1.62 eV across c and 1.82 eV along c.", "Up to 9 eV, the mean ε₂, smoothed by 0.1 eV, has peaks of 7.6 at 2.2 eV and 2.5 at 6.9 eV.", "Light of 589 nm lies above the direct gap, so the index there is the real part of a complex one, which we haven't tested and which can change fast with the wavelength. The mean index doesn't rise from 656 nm to 486, where it is 2.85 and 1.46, so it has no Abbe number.", "Sunlight (AM1.5G) offers 35.1 mA/cm² above the band gap of 1.34 eV, of which a film 500 nm thick on a mirror, with no reflection at its front, absorbs 24.9 by direct transitions. With only the radiative loss of a perfect absorber with that gap, a film's efficiency would be 23.7%. That is as uncertain as the absorption near the edge.", "The shift exceeds the gap that it corrects, so the strength of the absorption near the edge is uncertain. Where that absorption is strong, the index is uncertain too, even at long wavelengths. In a magnet one shift for all transitions is crude, and those within an ion's own shell, which colour many such crystals, are missing.", "The remaining notes are on the crystal's structure and ground state.", "The crystal's relaxation began in space group Fm-3m with 10 atoms in the primitive cell, and didn't keep that symmetry.", "The gap depends on the magnetic order: on the k-points of the final runs in r²SCAN+U, an order with opposed spins at +10.7 meV per Mn has a gap of about 0.6 eV, where the given order has none.", "The crystal has moments on Cu, which has no U, and in our tests on such compounds so narrow a gap in r²SCAN+U was typically a seventh of HSE06's."]}, "run_times": {"this_property": ["HSE06 single point with band energies (10 atoms, 3×3×3 k-mesh, bands at 5 k-points, spin-polarised): 34 s on 16 vCPUs (Intel Xeon).", "r²SCAN+U single point with independent-particle optics (10 atoms, 400 k-points, 200-point k-mesh for the optics, 99 bands, k·p interpolation between the k-points, spin-polarised): 41 s on 16 vCPUs (Intel Xeon).", "r²SCAN+U single point with independent-particle optics (10 atoms, 400 k-points, 1 k-point for the optics, 18 empty bands, spin-polarised): 17 s on 16 vCPUs (AMD EPYC).", "Together these used 25 vCPU-minutes."]}}